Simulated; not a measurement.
{"formula": "ScPTe", "space_group": "Pmm2", "property": "relaxed structure and formation energy", "method": {"name": "r²SCAN+rVV10", "program": "dft", "known_error": "On layered crystals in our tests, it missed measured formation enthalpies by 0.08 eV per atom and volumes by 1.9% on average. Its competing phases and elements may have used any of our builds. Put on one zero, their energies agreed within 0.13 meV per atom in nine of ten, but about one magnetic run in fifty ended in another state."}, "notes": ["A learned potential took the relaxation's first steps, and DFT finished it. No distortion of lower symmetry was looked for, except any that an order of spins or orbitals brings, so the crystal may be unstable against one.", "The values with spin–orbit coupling rest on a further run, with no atom moved. All the others leave it out.", "The hull is built from a list of measured and predicted phases of these elements, in the same method. Most of those were relaxed by a learned potential and then loosely by DFT, which in a few left the potential's cell as it was.", "In our tests the cohesive energies of 22 transition metals missed by 0.4 eV per atom on average, and a compound carries its elements' errors in proportion.", "The states at the Fermi level are averaged over about 0.1 eV.", "A label such as P1 counts that element's sites, in the structure's order.", "The formation energy is relative to hcp Sc (ferromagnetic in r²SCAN+rVV10, unlike the real metal; the moments lower that metal by about 40 meV per Sc atom), black P (measured enthalpies usually start from red P or else from white P, which lies higher) and trigonal Te.", "Our list of phases has no other structure of this formula, so none was compared."], "values": {"formation_energy_eV_per_atom": -1.062, "energy_above_hull_meV_per_atom": 118, "cohesive_energy_eV_per_atom": 4.48, "band_gap_eV": 0.0, "states_at_fermi_level_per_eV_per_atom": 0.26, "unenhanced_sommerfeld_coefficient_mJ_per_K2_per_mol_of_atoms": 0.6, "density_g_per_cm3": 4.54, "volume_Å3_per_atom": 24.82, "magnetic_order": "none", "formation_energy_with_spin_orbit_eV_per_atom": -1.059, "band_gap_with_spin_orbit_eV": 0.0, "states_at_fermi_level_with_spin_orbit_per_eV_per_atom": 0.26, "dimensions_of_bonding": 2, "is_polar": true, "nearest_neighbours_Å": {"P–P": 2.32, "Sc–P": 2.8, "Sc–Te": 2.92}, "neighbours": {"Sc": "4 P (1 at 2.80, 2 at 2.81 and 1 at 2.86 Å), 4 Te (2 at 2.92 and 2 at 2.93 Å) and 2 Sc at 3.58 Å", "P1": "2 P at 2.32 Å (101° apart) and 4 Sc (2 at 2.80 and 2 at 2.86 Å)", "P2": "2 P at 2.32 Å (101° apart) and 4 Sc at 2.81 Å", "Te": "4 Sc (2 at 2.92 and 2 at 2.93 Å)"}, "lowest_mixture_of_other_formulas": [{"formula": "Sc2Te3", "space_group": "Fddd", "share_of_atoms": 0.556, "formation_energy_eV_per_atom": -1.442, "structure_is_from": "the Materials Project"}, {"formula": "ScP", "space_group": "Fm-3m", "share_of_atoms": 0.222, "formation_energy_eV_per_atom": -1.709, "structure_is_from": "the Materials Project"}, {"formula": "P", "share_of_atoms": 0.222}], "energy_above_that_mixture_meV_per_atom": 118}, "structure": {"cell": {"a": 3.585, "b": 11.15, "c": 3.725}, "sites": [["Sc", "2g", 0, 0.1915, 0], ["P", "1a", 0, 0, 0.5127], ["P", "1c", 0.5, 0, 0.9091], ["Te", "2h", 0.5, 0.314, 0.5021]], "relaxed_in": "r²SCAN+rVV10", "before_relaxation": {"source": "a calculated one from the Alexandria database", "space_group": "Pmm2", "cell": {"a": 3.498, "b": 11.648, "c": 3.802}, "sites": [["Sc", "2g", 0, 0.1771, 0], ["P", "1a", 0, 0, 0.4898], ["P", "1c", 0.5, 0, 0.9062], ["Te", "2h", 0.5, 0.3045, 0.5019]]}}, "notes_on_the_results": {"notes": ["Through its 4 P and 4 Te, Sc shares faces with 5 Sc, and corners with 8 Sc.", "The strongest bonds, judged by their lengths, form layers, and the shortest contact between those is Te–Te at 4.15 Å.", "No lower state came from starting with parallel spins.", "It has no gap, as the valence and conduction bands overlap, by at least 0.66 eV.", "With spin–orbit coupling it has no gap, as the valence and conduction bands overlap by at least 0.64 eV. Without it there is none, as they overlap by at least 0.66 eV. The two overlaps come from different k-points, so a change in them needn't all be the coupling's."]}, "run_times": {"relaxation_and_ground_state": ["The learned potential PET-MAD, first guess at the structure, which DFT may not use (6 atoms): 11 s on 4 vCPUs (AMD EPYC).", "r²SCAN+rVV10 single point, 4 runs (6 atoms): from 12 s (200 k-points, light settings) to 24 s (200 k-points, spin-polarised, light settings) on 4 vCPUs (Intel Xeon), summing to 68 s.", "r²SCAN+rVV10 relaxation, 2 runs (6 atoms): 18 s (616 k-points, 6 steps) and 26 s (270 k-points, 8 steps) on 16 vCPUs (Intel Xeon).", "r²SCAN+rVV10 single point with band energies, 2 runs (6 atoms, 324 k-points): 10 s (bands at 270 k-points) and 22 s (bands at 835 k-points) on 16 vCPUs (Intel Xeon).", "r²SCAN+rVV10 single point with band energies, 2 runs (6 atoms, 324 k-points): 15 s (bands at 18 k-points) and 15 s (bands at 10 k-points) on 4 vCPUs (Intel Xeon).", "r²SCAN+rVV10 single point with density of states (6 atoms, 120 k-points, 960-point k-mesh for the density of states): 24 s on 4 vCPUs (Intel Xeon).", "r²SCAN+rVV10+SOC single point with density of states (6 atoms, 120 k-points, 960-point k-mesh for the density of states): 32 s on 16 vCPUs (Intel Xeon).", "r²SCAN+rVV10+SOC single point with band energies (6 atoms, 120 k-points, bands at 15 k-points): 12 s on 16 vCPUs (Intel Xeon).", "Together these used 41 vCPU-minutes."]}}